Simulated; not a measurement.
{"what": "Modifying a surface, as before an etch: added I, on bare Ag(100)", "coverage": "1 I atom in the cell, which is 0.8 per nm², or 1/16 for each (1×1) cell of the unreconstructed face", "series": "The coverage changes, through 1, 4, 8, 12 and 16 in the cell.", "method": "Plane-wave PAW DFT in our DFT code, with a smooth cutoff centred on 570 eV, a Γ-centred 3×3 mesh, a dipole correction, and Gaussian smearing of 0.2 eV, extrapolated to zero. Slabs and gases were relaxed in r²SCAN+rVV10. RPBE and rev-vdW-DF2 are single points on the r²SCAN+rVV10 structures and lattice, and of those only rev-vdW-DF2 has dispersion. The cell keeps the untreated lattice, so a modified layer can be strained. Energies have no zero-point, thermal or spin–orbit terms, and none is a barrier. Each slab's energy had a search for lower electronic states, spin-polarised ones included. Each gas is the lowest of a few shapes, in each functional's own lowest spin, which needn't be the measured ground state.", "starting_surface": "Ag₈₀, over 132.9 Å². The slab was cut from the bulk crystal, with 5 atomic layers. The lowest 2 are held at the bulk's places.", "search": "Basin hopping with short anneals, on the learned potentials PET-MAD-XS and PET-MAD-S (1.6), which have no spin, tried 7,290 structures, with the added atoms on the surface, in its bonds and beneath it. The lowest structures with other added elements were also tried here, first on a learned potential. The surface's own atoms could move, but none was added or lost. A structure didn't count if a molecule had come off, if two like added atoms had bonded, if one lay among the held atoms, or if it stood over 6 Å above the starting top. DFT calculated 3 of them and relaxed 2, with PET-MAD-S choosing the optimiser's steps. DFT ranked them without spin, apart from the few that had a search for lower states. The lowest in this cell needn't be the real surface's form, nor one that it can reach.", "known_errors": "This kind's check against measurements passed for structures, and missed for energies and levels. In r²SCAN+rVV10, 25 bond lengths of adatoms on metals, Si and Ge were off by a mean 1.3% (0.03 Å), and the commonest site was right in all 30 layers, though for I on Ni(100) the lowest structure was a rebuilt one, and not the measured overlayer. It overbound H, O, Cl and I on metals by a mean 12% of the bond to the free atom (0.41 eV in 14 cases, against a mark of 8%), and by 28% in the four with a halogen. On those 14, rev-vdW-DF2 erred by 12% and RPBE by 5%. They take the lowest calculated coverage, which can be below the measured one. In r²SCAN+rVV10, eight changes of a work function, ionisation energy or electron affinity were off by a mean 38% (0.51 eV, against a mark of 25%), and 11 of 12 measured signs were right. The largest error was 87% (2.6 eV), for O on diamond, where the search found a rebuilt layer that the real surface needn't have. Against nine measured enthalpies of reactions among main-group gases, the bare electronic energies were off by a mean 2% (0.16 eV) in r²SCAN+rVV10, 8% in RPBE, 5% in rev-vdW-DF2 and 2% in HSE06. Against four of tungsten's fluorides, which also lack spin–orbit coupling, r²SCAN+rVV10 overbound by a mean 7% (0.9 eV). Removal energies haven't been checked against measurements, and aren't etch rates. They can jump by several eV between coverages, with how well the hole heals. Of about 1,600 whose remaining atoms another calculation also reached, a fifth were over 10% lower with the rest in its lowest known form. RPBE's removal energies can be far below the others'. In one test each on Si, TiN and HfO₂, relaxing the slabs in RPBE at its own volume raised them by 1, 5 and 19% (up to 0.65 eV), which closed under a fifth of that difference. A second search, twice as hard and from another seed, ended over 0.05 eV a cell above or below the first in 3 of 78 plain overlayers, and in 33 of 76 rebuilt layers. Those 33 differed by a median 3% of the mean reaction energy (0.04 eV), and four by over 10%. On the same structures and one k-point, VASP differed from our DFT code by a mean 0.7% in both 173 reaction energies (0.01 eV) and 100 removal energies (0.03 eV).", "lowest_structure_in_r²SCAN+rVV10": "The added atoms lie on the surface, and break none of its back bonds.", "reaction_energies_eV (negative is downhill)": [{"reaction": "1/2 I₂(g) → I(surface)", "mean_from_the_starting_surface": {"r²SCAN+rVV10": -1.96, "RPBE": -1.12, "rev-vdW-DF2": -1.62}, "methods_on_its_sign": "they agree"}, {"reaction": "I(g) → I(surface)", "mean_from_the_starting_surface": {"r²SCAN+rVV10": -3.0, "RPBE": -2.12, "rev-vdW-DF2": -2.73}, "methods_on_its_sign": "they agree"}, {"reaction": "HI(g) → I(surface) + 1/2 H₂(g)", "mean_from_the_starting_surface": {"r²SCAN+rVV10": -1.91, "RPBE": -1.08, "rev-vdW-DF2": -1.61}, "methods_on_its_sign": "they agree"}], "taking_off_an_atom": {"about": "The energy to take one atom of the surface into the gas, alone or with ligands from within 5 Å. PET-MAD-S ranked up to 12 unlike atoms that have enough within that reach, mostly with only their own and the nearest others, and DFT relaxed what the easiest of those left behind. That had no further search, so each value is an upper bound on its reaction's energy in this cell. A lone atom was taken from a modified site. Bonds and moves are net changes, since a like atom can drop into the hole. Only these products were tried.", "from_this_surface": [{"leaves_as": "Ag(g)", "its_unpaired_electrons_in_r²SCAN+rVV10": 1, "energy_eV": {"r²SCAN+rVV10": 3.58, "RPBE": 2.23, "rev-vdW-DF2": 3.13}, "methods_on_the_sign": "they agree", "bonds_cut": {"Ag–Ag": 8, "Ag–I": 1}, "atoms_tried": 1, "largest_move_of_the_rest_Å": 0.21}, {"leaves_as": "AgI(g)", "its_unpaired_electrons_in_r²SCAN+rVV10": 0, "energy_eV": {"r²SCAN+rVV10": 3.94, "RPBE": 2.03, "rev-vdW-DF2": 3.32}, "methods_on_the_sign": "they agree", "bonds_cut": {"Ag–Ag": 8, "Ag–I": 3}, "its_ligands": "It had 1 of its 1 ligand already.", "atoms_tried": 1, "largest_move_of_the_rest_Å": 0.09}], "from_the_starting_surface": [{"leaves_as": "Ag(g)", "its_unpaired_electrons_in_r²SCAN+rVV10": 1, "energy_eV": {"r²SCAN+rVV10": 3.69, "RPBE": 2.36, "rev-vdW-DF2": 3.23}, "methods_on_the_sign": "they agree", "bonds_cut": {"Ag–Ag": 8}, "atoms_tried": 1, "largest_move_of_the_rest_Å": 0.04}]}, "the_modified_layer": {"about": "All in r²SCAN+rVV10, as means over each group. For the surface's own atoms, two numbers are the values before and after the modification. Bonds are judged by distance. A back bond joins two of the starting surface's atoms, other than H and terminal groups, and counts as broken once it's 25% longer or another atom has gone into it. ICOHP (more negative for a stronger covalent bond, and not a bond energy) and the bond order ICOBI come from our DFT code's own, still provisional projection, and compare only between bonds of the same elements. Bader's charges are left out where their basins are in doubt. Löwdin's depend on the projection, and show only trends.", "added_atoms": [{"atoms": "1 I, bonded to 4 Ag", "height_over_those_Å": 2.11, "Bader_charge_e": -0.36, "Löwdin_charge_e": -0.42, "I–Ag": {"length_Å": 2.974, "ICOHP_eV": -0.72, "ICOBI": 0.14}}], "lowest_and_highest_added_atom_over_the_starting_top_Å": [2.15, 2.15], "mean_distance_to_the_nearest_like_added_atom_Å": {"I": 11.53}, "the_surface's_atoms": [{"atoms": "4 Ag, bonded to 1 I of the added atoms", "rise_Å": 0.04, "Bader_charge_e": [-0.02, 0.07], "change_of_Löwdin_charge_e": 0.11, "back_bonds_an_atom": {"before": 8.0, "kept": 8.0}, "kept_back_bonds": {"to": "Ag", "length_Å": [2.87, 2.895], "ICOHP_eV": [-0.65, -0.62], "ICOBI": [0.105, 0.097]}}], "broken_back_bonds_in_the_cell": 0}, "levels_eV": {"work_function_before_and_after": {"r²SCAN+rVV10": [4.28, 4.43], "RPBE": [4.05, 4.21], "rev-vdW-DF2": [4.53, 4.64]}, "its_change": {"r²SCAN+rVV10": 0.15, "RPBE": 0.16, "rev-vdW-DF2": 0.12}}, "other_structures": {"others_that_r²SCAN+rVV10_relaxed_to_within_0.01_to_0.2_eV_a_cell": 0, "some_with_other_sites_or_bonds (which needn't be the next lowest)": [{"r²SCAN+rVV10_energy_above_this_one_eV_a_cell": 0.58, "added_atoms": "1 I bonded to 4 Ag. Broken bonds of the surface's own: 8. New ones: 8."}]}, "structure": {"about": "Relaxed in r²SCAN+rVV10, in Cartesian Å, and without its 48 deepest atoms.", "cell": [[11.53, 0.0, 0.0], [0.0, 11.53, 0.0], [0.0, 0.0, 28.0]], "added": ["I 2.88 2.88 12.28"], "others": ["Ag 1.40 1.40 10.17", "Ag 1.40 4.36 10.17", "Ag 4.36 1.40 10.17", "Ag 4.36 4.36 10.17", "Ag 7.21 7.21 10.12", "Ag 7.21 10.09 10.12", "Ag 10.09 10.09 10.12", "Ag 10.09 7.21 10.12", "Ag 4.32 7.23 10.11", "Ag 4.32 10.07 10.11", "Ag 7.23 1.44 10.11", "Ag 7.22 4.32 10.11", "Ag 10.07 1.44 10.11", "Ag 1.44 10.07 10.11", "Ag 10.07 4.32 10.11", "Ag 1.44 7.23 10.11", "Ag 0.01 0.01 8.14", "Ag 5.75 5.75 8.14", "Ag 5.75 0.01 8.14", "Ag 0.01 5.75 8.14", "Ag 2.88 0.02 8.13", "Ag 0.02 2.88 8.13", "Ag 5.75 2.88 8.13", "Ag 2.88 5.75 8.13", "Ag 8.65 8.65 8.12", "Ag 2.88 2.88 8.11", "Ag 5.77 8.65 8.11", "Ag 8.65 11.52 8.11", "Ag 8.65 5.77 8.11", "Ag 11.52 8.65 8.11", "Ag 8.65 2.88 8.10", "Ag 2.88 8.65 8.10"]}, "run_times": ["r²SCAN+rVV10 relaxation of the starting surface in our DFT code, with other functionals' single points (80 atoms): 1,541 s on 16 vCPUs (AMD EPYC).", "r²SCAN+rVV10 relaxations of a gas in our DFT code, with other functionals' single points, 6 runs (1 to 2 atoms): 29 to 745 s each on 8 vCPUs (AMD EPYC).", "relaxations with the treatment undone, on the learned potential PET-MAD-S (1.6): 24 s on 32 vCPUs (AMD EPYC 9755).", "r²SCAN+rVV10 relaxations of the surfaces that products leave behind, in our DFT code, with other functionals' single points, 2 runs (79 to 80 atoms): 731 to 3,913 s each on 32 vCPUs (AMD EPYC, AMD EPYC 9755).", "basin hopping on the learned potentials PET-MAD-XS and PET-MAD-S (1.6), 2 runs (81 atoms): 678 to 829 s each on 16 vCPUs (AMD EPYC).", "r²SCAN+rVV10 relaxations of a coverage's candidates in our DFT code, with other functionals' single points (81 atoms): 2,928 s on 32 vCPUs (AMD EPYC 9755).", "relaxations with a learned potential, and not DFT (81 atoms): 1 s on one shared H100."]}